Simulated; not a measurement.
{"formula": "CdBr2", "space_group": "P6_3mc", "property": "Seebeck coefficient against doping and temperature", "of": {"carriers": "holes"}, "method": {"name": "Boltzmann equation at a constant relaxation time, on HSE06's bands with spin–orbit coupling, as our own script fitted them to its levels and r²SCAN's", "program": "The DFT code and BoltzTraP2 26.3.1", "known_error": "In our only tests with gaps over 1 eV in r²SCAN, on three oxides and TiCoSb, whose gaps reach 2.2 eV, it fell short of all 14 measured coefficients, typically by a third. Our checks add no k-points between the lines that a note describes, so a value can occasionally be off by several times what they show, above all where many bands cross near an edge, as in a supercell."}, "notes": ["Each mass is that of one parabolic band with as many holes and the same conductivity or Seebeck coefficient.", "The values without an axis are for grains of all orientations side by side.", "While one sign of carrier conducts, the coefficient depends on how the relaxation time changes with energy, and not on its length. The second set of values has scattering in proportion to the density of states, which in doped crystals missed measurements by more, nearly always falling short, and sometimes had the wrong sign.", "Doping only moves the Fermi level in the static crystal's bands, which is crude at 10²¹ per cm³. Phonon drag and polarons are left out, and whether the crystal can be so doped or so heated isn't calculated.", "The remaining notes are on the crystal's structure and ground state.", "The gap of a halide in r²SCAN+rVV10 is typically 25 to 35% too narrow, by our tests."], "caution": "Some of these results are doubtful; see the notes after them.", "values": {"net_doping_per_cm3": [1e+18, 1e+19, 1e+20, 1e+21], "seebeck_coefficient_microvolt_per_K": {"300 K": [659, 463, 283, 132], "600 K": [778, 580, 383, 195], "900 K": [830, 632, 434, 240]}, "seebeck_coefficient_with_scattering_by_density_of_states_microvolt_per_K": {"300 K": [507, 310, 129, 35], "600 K": [658, 460, 266, 103], "900 K": [739, 541, 344, 164]}, "seebeck_coefficient_by_axis_microvolt_per_K": {"a": {"300 K": [634, 438, 260, 120], "600 K": [767, 569, 373, 190], "900 K": [827, 628, 431, 239]}, "c": {"300 K": [727, 529, 337, 151], "600 K": [797, 599, 400, 203], "900 K": [835, 637, 439, 241]}}, "conductivity_over_relaxation_time_1e18_per_ohm_m_s": {"300 K": [0.016, 0.16, 1.5, 12], "600 K": [0.01, 0.1, 1.0, 8.9], "900 K": [0.0076, 0.076, 0.76, 7.0]}, "conductivity_over_relaxation_time_by_axis_1e18_per_ohm_m_s": {"a": {"300 K": [0.018, 0.18, 1.6, 11], "600 K": [0.0096, 0.096, 0.94, 8.1], "900 K": [0.007, 0.07, 0.69, 6.3]}, "c": {"300 K": [0.013, 0.13, 1.4, 14], "600 K": [0.011, 0.11, 1.1, 11], "900 K": [0.0089, 0.089, 0.89, 8.4]}}, "fermi_level_below_the_valence_band_top_eV": {"300 K": [-0.11, -0.05, 0.01, 0.09], "600 K": [-0.33, -0.21, -0.09, 0.04], "900 K": [-0.56, -0.38, -0.2, -0.01]}, "conductivity_mass_in_electron_masses": {"300 K": [1.7, 1.8, 1.9, 2.3], "600 K": [2.8, 2.8, 2.8, 3.2], "900 K": [3.7, 3.7, 3.7, 4.0]}, "seebeck_mass_in_electron_masses": {"300 K": [3.6, 3.7, 4.1, 5.1], "600 K": [4.5, 4.5, 4.6, 4.6], "900 K": [4.5, 4.5, 4.5, 4.5]}, "highest_power_factor_over_relaxation_time_1e10_W_per_m_K2_s": {"300 K": 22, "600 K": 34, "900 K": 40}, "doping_at_that_power_factor_per_cm3": {"300 K": 7e+20, "600 K": 1e+21, "900 K": 1e+21}, "seebeck_coefficient_at_that_power_factor_microvolt_per_K": {"300 K": 152, "600 K": 195, "900 K": 240}, "gap_of_these_bands_eV": 3.89}, "structure": {"cell": {"a": 3.98, "c": 12.567}, "sites": [["Cd", "2b", "1/3", "2/3", 0], ["Br", "2a", 0, 0, 0.1246], ["Br", "2b", "1/3", "2/3", 0.3753]], "relaxed_in": "r²SCAN+rVV10", "starting_structure": "a calculated one from the Materials Project"}, "ground_state": {"method": "r²SCAN+rVV10", "program": "dft", "energy_above_hull_meV_per_atom": 0, "magnetic_order": "none"}, "notes_on_the_results": {"notes": ["The bands are r²SCAN's, corrected by a fit to HSE06's own levels at 41 k-points. Near the edges the fit misses a point that is left out of it by about 2 meV, on average.", "The bands have a gap of 3.89 eV, against a gap of 3.35 eV in r²SCAN with spin–orbit coupling.", "The sums count the calculated bands' states within 1.2 eV of the band edges, with BoltzTraP2's limit on the Fermi function's argument (fd._FD_XMAX) set to 60. For the second set, our script finds the mean squared velocity at each energy in bins of 0.005 meV, on up to eight randomly shifted k-meshes.", "BoltzTraP2 interpolated the bands from 224 k-points that symmetry leaves distinct, and misses further points near the edges by about 1 meV. The crystal's lattice planes lie up to 12.6 Å apart, so each k-point near a band edge was put on a line of 12 across the zone, at right angles to those planes. As a check, the sums were repeated with lines of half as many, and with a Fourier series that is smoother from one line to the next, each time with other random shifts. That changes the given tables of Seebeck coefficients and conductivities by 4% or less, with a coefficient's size taken as at least 86 μV/K and at most 500.", "The highest power factor is sought among the dopings of 10¹⁷ to 10²¹ per cm³ that give the coefficient the carriers' own sign, and leave the Fermi level within 0.5 eV of the gap. At 600 and 900 K it is still rising at one of those limits."]}, "run_times": {"this_property": ["r²SCAN single point, 2 runs (6 atoms): 6 s (72 k-points) and 8 s (300 k-points) on 4 vCPUs (AMD EPYC).", "r²SCAN single point with band energies, 2 runs (6 atoms, 72 k-points): 6 s (bands at 13 k-points) and 11 s (bands at 64 k-points) on 4 vCPUs (AMD EPYC).", "r²SCAN+SOC single point with band energies, 3 runs (6 atoms, 72 k-points): from 17 s (bands at 10 k-points) to 25 s (bands at 28 k-points) on 4 vCPUs (Intel Xeon), summing to 60 s.", "r²SCAN+SOC single point with band energies (6 atoms, 72 k-points, bands at 65 k-points): 15 s on 16 vCPUs (Intel Xeon).", "Gaussian-process model of a hybrid's correction to the bands, 3 runs: 2 s each on 4 vCPUs (AMD EPYC), summing to 6 s.", "HSE06+SOC single point with band energies, 2 runs (6 atoms, 50 k-points, light settings): 3.2 min (bands at 13 k-points) and 4.0 min (bands at 18 k-points) on 16 vCPUs (Intel Xeon).", "r²SCAN+SOC single point with band energies (6 atoms, 72 k-points, bands at 152 k-points): 20 s on 16 vCPUs (Intel Xeon).", "BoltzTraP2, band interpolation and Boltzmann transport, 3 runs (6 atoms, 24 bands): from 41 s (224 irreducible k-points) to 62 s (146 irreducible k-points) on 4 vCPUs (AMD EPYC), summing to 2.7 min.", "Together these used 2.4 vCPU-hours."]}}